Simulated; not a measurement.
{"formula": "C6H10", "space_group": "P-1", "property": "relaxed structure and formation energy", "method": {"name": "r²SCAN+rVV10", "program": "dft", "known_error": "On molecular and organic crystals with hydrogen in our tests, none with a Hubbard U, it put 14 formation energies 0.1 eV per atom below their measured enthalpies, and made volumes 5% too small, on average. Its competing phases and elements may have used any of our builds. Put on one zero, their energies agreed within 0.13 meV per atom in nine of ten, but about one magnetic run in fifty ended in another state."}, "notes": ["A learned potential took the relaxation's first steps, and DFT finished it. No distortion of lower symmetry was looked for, except any that an order of spins or orbitals brings, so the crystal may be unstable against one.", "The hull is built from a list of measured and predicted phases of these elements, in the same method. Most of those were relaxed by a learned potential and then loosely by DFT, which in a few left the potential's cell as it was.", "The formation energy leaves out zero-point energy, which matters with so much hydrogen.", "The cohesive energy is relative to free atoms, and not to free molecules.", "An organic compound can lie far above the hull and still keep, since its bonds change only over high barriers.", "The groups are judged by their atoms' distances, and leave out bonds to metals.", "A label such as C1 counts that element's sites, in the structure's order.", "The formation energy is relative to graphite and H₂ molecules.", "Our list of phases has no other structure of this formula, so none was compared.", "In a crystal of molecules, the gap in r²SCAN+rVV10 was typically 35 to 45% narrower than by G₀W₀ in our tests."], "structure": {"cell": {"a": 6.245, "b": 6.325, "c": 7.294, "alpha": 79.5, "beta": 71.09, "gamma": 61.66}, "sites": [["C", "2i", 0.0035, 0.4972, 0.2412], ["C", "2i", 0.0624, 0.2365, 0.2668], ["C", "2i", 0.167, 0.5793, 0.2347], ["C", "2i", 0.3129, 0.0804, 0.3176], ["C", "2i", 0.4328, 0.4178, 0.2449], ["C", "2i", 0.486, 0.8394, 0.8016], ["H", "2i", 0.0648, 0.1774, 0.133], ["H", "2i", 0.0925, 0.7853, 0.62], ["H", "2i", 0.1083, 0.7719, 0.2195], ["H", "2i", 0.1844, 0.3764, 0.7724], ["H", "2i", 0.2837, 0.098, 0.4715], ["H", "2i", 0.3023, 0.9598, 0.7749], ["H", "2i", 0.3755, 0.8907, 0.2968], ["H", "2i", 0.4473, 0.4212, 0.3907], ["H", "2i", 0.4374, 0.515, 0.8549], ["H", "2i", 0.4622, 0.8467, 0.9564]], "relaxed_in": "r²SCAN+rVV10", "before_relaxation": {"source": "a measured one, of the deuterated compound, from the Crystallography Open Database", "space_group": "P-1", "cell": {"a": 6.338, "b": 6.397, "c": 7.498, "alpha": 79.32, "beta": 70.91, "gamma": 61.64}, "sites": [["C", "2i", 0.0077, 0.4942, 0.2408], ["C", "2i", 0.0688, 0.2361, 0.2636], ["C", "2i", 0.1696, 0.5747, 0.2341], ["C", "2i", 0.3121, 0.0854, 0.3152], ["C", "2i", 0.429, 0.4142, 0.2464], ["C", "2i", 0.4898, 0.8348, 0.798], ["H", "2i", 0.0715, 0.1756, 0.132], ["H", "2i", 0.0885, 0.787, 0.6267], ["H", "2i", 0.1064, 0.7652, 0.2198], ["H", "2i", 0.183, 0.3776, 0.7714], ["H", "2i", 0.2798, 0.1016, 0.4682], ["H", "2i", 0.3116, 0.9564, 0.7705], ["H", "2i", 0.3762, 0.8944, 0.2985], ["H", "2i", 0.4429, 0.4237, 0.3884], ["H", "2i", 0.4428, 0.5161, 0.8518], ["H", "2i", 0.4591, 0.8492, 0.9518]]}}, "values": {"formation_energy_eV_per_atom": -0.103, "energy_above_hull_meV_per_atom": 98, "cohesive_energy_eV_per_atom": 4.45, "band_gap_eV": 4.89, "gap_is_direct": true, "least_direct_gap_eV": 4.89, "density_g_per_cm3": 1.14, "volume_Å3_per_atom": 7.49, "magnetic_order": "none", "covalent_groups_of_non_metals_per_formula_unit": {"C6H10": 1}, "dimensions_of_bonding": 0, "is_polar": false, "nearest_neighbours_Å": {"C–H": 1.09}, "neighbours": {"C1 and C3": "1 H at 1.09 Å and 2 C (1 at 1.33 and 1 at 1.50 Å) (C–C–C 123 to 124°)", "C2, C4, C5 and C6": "2 H at 1.09 to 1.10 Å (105 to 107° apart) and 2 C at 1.50 to 1.53 Å (C–C–C 110 to 112°)", "H1, H2, H3, H4, H5, H6, H7, H8, H9 and H10": "1 C at 1.09 to 1.10 Å"}, "lowest_mixture_of_other_formulas": [{"formula": "CH4", "space_group": "I-43m", "share_of_atoms": 0.781, "formation_energy_eV_per_atom": -0.258, "structure_is_from": "the Materials Project"}, {"formula": "C", "share_of_atoms": 0.219}], "energy_above_that_mixture_meV_per_atom": 98}, "measured": ["Measured at 2 K: a = 6.338 Å, b = 6.397 Å, c = 7.498 Å, α = 79.32°, β = 70.91° and γ = 61.64° (Ibberson et al., Crystal Growth & Design, 2007; COD 4503127). That crystal had deuterium in place of hydrogen. The relaxed volume is 5.1% smaller. In the measured cell, the relaxed fractional coordinates put every atom within 0.06 Å of its measured place.", "Measured: volume 7.89 Å³/atom (2 K, diffraction).", "Measured: volume 7.64 Å³/atom (150 K, diffraction)."], "notes_on_the_results": {"notes": ["Its volume ends 5% smaller than in the measured structure from which it began. The calculation leaves out thermal and zero-point expansion.", "The strongest bonds, judged by their lengths, form separate C₆H₁₀ groups, and the shortest contact between those is H–H at 2.25 Å. Between atoms other than H it is C–C at 3.48 Å.", "No moments survive from a start with parallel spins.", "The band gap is direct, at the zone-boundary point k = (0.5, 0, 0). The conduction bands are as low at Γ, to within 0.01 eV. Here k is in the reciprocal axes of the conventional cell."]}, "run_times": {"relaxation_and_ground_state": ["The learned potential PET-MAD, first guess at the structure, which DFT may not use (32 atoms): 14 s on 4 vCPUs (Intel Xeon).", "r²SCAN+rVV10 single point (32 atoms, 48 k-points, spin-polarised): 12 s on 16 vCPUs (Intel Xeon).", "r²SCAN+rVV10 relaxation, 3 runs (32 atoms): from 8 s (48 k-points, 2 steps) to 25 s (180 k-points, 2 steps) on 16 vCPUs (Intel Xeon), summing to 52 s.", "r²SCAN+rVV10 single point with band energies, 3 runs (32 atoms, 48 k-points): from 4 s (bands at 179 k-points) to 13 s (bands at 55 k-points) on 16 vCPUs, summing to 25 s.", "Together these used 25 vCPU-minutes."]}}